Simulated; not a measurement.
{"material": "amorphous SiO₂/largely crystalline HfO₂ with an oxide layer of 75% Te and 25% Dy", "family": "dipole layers between amorphous silica and largely crystalline hafnia", "design": {"dopant": "Te", "codopant": "Dy", "share": 25}, "added_cations_1e14_per_cm2": {"Dy": 1.81, "Te": 5.44}, "method": "Learned potentials made this structure. NEP89 quenched the two films, and PET-MAD relaxed them, and then, with every mass set to 25 u, melted the middle of the stack at 5000 K, held it at 3200 K for 4.5 ps, cooled it to 1400 K in 9 ps and then to 100 K, and relaxed it. r²SCAN in our DFT code at 500 eV (PAW, Γ point, dipole correction) then relaxed it for up to 12 steps, towards 0.12 eV/Å. Atoms tagged 0 stayed where the potentials put them, and those tagged 2 moved as one body. The undoped stacks' and crystalline oxides' values were calculated beforehand in our DFT code, with the same PAW files. A threshold shift is the vacuum step of a blank, which is the same stack with a layer of HfO₂, less this stack's. The learned potential is poor for open 4f shells, so it melted Y in place of Dy, and only the DFT relaxation tells the two apart. There Dy is trivalent, with its 4f electrons held in the core, so their levels are left out of the gap.", "check_against_measurements": "This method missed its check: for six elements, differences between mean shifts were 0.32 V off, where 0.25 was allowed and predicting no change gives 0.44. That supports a large change's direction, and not its size. The other quantities are unchecked. Measured with Dy alone, in other stacks: about −0.25 V from a 1 nm cap, of which an unknown share reached the interface (Van Elshocht et al., Journal of Vacuum Science and Technology B 27, 209, 2009). No measured shift was compared for Te.", "limits": "There is no silicon channel, gate metal or fixed charge, and the layer was put at the interface by hand. The potentials have no explicit long-range electrostatics. PET-MAD's energies favour large dipoles more than r²SCAN's do, so it probably exaggerates differences between layers. The slab's free faces can set its gap. The melt's height is fixed by an assumed volume for each oxide, which the added thickness mostly repeats.", "note": "This is one small glass. Its step scatters from glass to glass by 0.6 to 1.2 V, depending on the layer, so only the mean of many is a prediction. A state's shares are as our DFT code divides it among the atoms, and another division would give other shares.", "caution": "Some of these results are doubtful; see the notes after them.", "zero_of_the_shifts": "The blank only adds HfO₂ to HfO₂, which should shift nothing, yet its vacuum step lies 0.26 ± 0.05 V from that of the stack with no layer, for an unknown cause. So the zero of these shifts is unsure by about that much, and those from the blank were mostly more negative than the measured ones.", "threshold_shift_of_all_cells_V": {"mean": -0.775, "standard_error": 0.076, "cells": 127, "mean_from_the_stack_with_no_layer": -0.503}, "r2SCAN": {"vacuum_step_hafnia_less_silica_eV": -1.293, "slab_gap_eV": 2.211, "highest_filled_state_shares": {"O": 0.95, "Si": 0.05, "Hf": 0.0, "Dy": 0.0, "Te": 0.0}, "lowest_empty_state_shares": {"O": 0.44, "Si": 0.01, "Hf": 0.0, "Dy": 0.0, "Te": 0.54}, "threshold_shift_V": -0.277, "largest_force_left_eV_per_angstrom": 0.521, "dopants": {"Dy": {"effective_coordination_number": 4.85, "oxygen_bond_angstrom": 2.243, "share_of_its_oxygens_on_Si": 0.3, "share_of_its_oxygens_on_Hf": 0.3}, "Te": {"effective_coordination_number": 3.17, "oxygen_bond_angstrom": 1.916, "share_of_its_oxygens_on_Si": 0.41, "share_of_its_oxygens_on_Hf": 0.24}}, "Si_O_Si_bridges": 44, "oxygens_on_one_Si": 9, "O_O_bonds": 0}, "structure_from_the_learned_potentials": {"cell_angstrom": [10.5, 10.5, 30.0], "elements": "O Si Si O O Si Si O O Si O O O O O O Si Si O O O O O Si O O O O O Si O O Si Si Si O O O O O Si O Si O O Si O Si O O O O O O Si Si Si O Si O Si O O O O O Si Si Si O O O O O O O Hf O O Hf Hf O Hf O Hf O O Hf O O O Hf O O Hf O Hf O O Hf O O O O Hf O O O Hf Hf O O O Hf O Hf O Hf O O O Hf O Hf O Hf O O O Hf O O Hf O O Hf O Hf O O O Hf O O O Dy O Dy Te O Te O Te Te O O O O O Te Te O O O O O O", "tags": "01110110100100100000110011110000010110001101001101000110001101001101100012212112121121211212222111121122221221122221211121122112121112212211212211111111111111111111111", "positions_angstrom": [[3.617, 1.126, 7.442], [10.298, 1.571, 11.798], [8.145, 2.825, 15.689], [9.001, 2.473, 12.077], [2.63, 7.328, 5.615], [7.104, 5.788, 11.761], [2.621, 2.631, 11.331], [6.095, 4.151, 5.852], [5.168, 0.878, 16.084], [1.507, 3.139, 6.238], [9.418, 0.23, 6.069], [1.953, 8.301, 10.047], [2.141, 4.634, 5.999], [0.182, 6.115, 6.061], [7.93, 1.406, 10.178], [10.441, 2.784, 5.906], [6.279, 2.517, 6.043], [1.749, 6.162, 6.391], [7.219, 9.412, 6.921], [8.988, 1.961, 7.992], [0.021, 0.38, 12.939], [8.852, 4.054, 9.967], [2.459, 2.173, 5.341], [8.832, 9.543, 7.022], [8.988, 7.932, 18.994], [4.347, 8.496, 11.038], [0.415, 5.564, 10.845], [0.728, 9.07, 14.739], [9.32, 8.074, 6.626], [2.61, 7.685, 8.711], [4.846, 8.746, 6.382], [6.202, 2.205, 7.642], [6.778, 5.261, 6.843], [1.251, 10.067, 13.584], [9.443, 6.507, 6.997], [10.417, 0.994, 10.278], [3.777, 2.116, 12.366], [1.699, 2.822, 7.833], [9.465, 6.393, 8.629], [7.808, 2.2, 5.591], [1.744, 5.355, 11.734], [5.88, 6.381, 10.845], [3.26, 8.761, 6.159], [1.632, 4.957, 13.357], [5.09, 1.649, 5.326], [9.194, 1.832, 6.367], [2.814, 1.762, 9.986], [2.774, 8.267, 11.441], [9.324, 9.931, 8.52], [8.459, 6.408, 11.096], [3.969, 6.852, 9.025], [2.619, 8.9, 7.636], [6.53, 4.688, 8.343], [2.581, 6.745, 11.98], [7.83, 3.013, 10.873], [3.077, 2.262, 8.469], [6.088, 8.315, 7.288], [6.265, 6.781, 6.798], [9.433, 5.564, 10.069], [2.713, 4.234, 11.073], [3.602, 1.123, 5.811], [6.23, 3.048, 10.217], [8.343, 5.433, 6.498], [1.749, 6.509, 7.999], [4.213, 5.589, 15.139], [9.246, 6.086, 20.684], [5.746, 3.326, 8.72], [9.137, 0.918, 9.242], [5.122, 7.49, 9.976], [5.972, 8.356, 8.921], [3.092, 10.142, 5.308], [4.138, 3.494, 8.569], [4.043, 9.573, 20.764], [0.19, 7.845, 22.668], [0.239, 9.596, 24.623], [1.328, 9.526, 20.998], [1.605, 9.595, 23.148], [1.864, 2.453, 17.205], [7.257, 4.23, 12.003], [6.854, 2.588, 23.166], [10.385, 7.847, 20.563], [5.442, 0.843, 22.678], [7.789, 2.614, 19.361], [9.285, 2.612, 20.78], [9.445, 4.339, 24.258], [7.458, 2.372, 17.216], [8.297, 9.592, 24.688], [10.38, 4.372, 20.531], [3.691, 7.763, 19.025], [7.965, 4.338, 22.88], [4.034, 2.54, 20.734], [6.854, 6.089, 23.166], [3.04, 9.593, 24.682], [8.299, 6.092, 24.688], [1.604, 2.594, 23.145], [1.214, 0.746, 19.124], [5.122, 7.802, 20.56], [7.975, 5.985, 17.175], [9.278, 9.581, 20.916], [6.857, 9.59, 23.162], [6.56, 9.618, 21.043], [8.894, 0.781, 19.063], [5.484, 2.588, 24.639], [5.438, 4.338, 22.68], [1.603, 6.095, 23.148], [2.72, 7.845, 22.864], [6.524, 6.116, 21.001], [7.968, 7.84, 22.875], [9.444, 7.841, 24.258], [5.081, 4.32, 20.551], [6.464, 4.356, 19.102], [5.439, 7.834, 22.679], [8.298, 2.588, 24.692], [9.446, 0.842, 24.257], [5.484, 6.086, 24.639], [2.553, 9.567, 19.283], [0.188, 4.343, 22.667], [5.11, 0.809, 20.527], [6.411, 0.711, 18.905], [6.692, 8.114, 15.332], [0.241, 2.594, 24.624], [2.557, 2.458, 19.212], [3.999, 6.06, 20.863], [4.187, 4.342, 24.26], [5.483, 9.59, 24.629], [2.54, 6.114, 19.428], [3.708, 0.804, 18.964], [2.722, 0.842, 22.862], [6.559, 2.504, 20.972], [4.187, 7.841, 24.26], [1.3, 6.114, 21.034], [0.983, 4.782, 18.845], [10.374, 0.836, 20.561], [2.718, 4.347, 22.864], [0.24, 6.092, 24.625], [7.833, 9.54, 19.502], [0.193, 0.848, 22.666], [4.188, 0.841, 24.259], [1.324, 2.703, 20.862], [3.542, 4.338, 19.043], [7.97, 0.841, 22.872], [7.709, 6.144, 19.245], [3.041, 2.593, 24.675], [3.041, 6.095, 24.68], [1.684, 4.768, 15.905], [6.465, 5.838, 15.606], [8.985, 4.266, 18.924], [10.065, 5.155, 17.149], [4.127, 1.288, 14.062], [2.121, 9.337, 12.438], [6.858, 0.539, 16.706], [7.883, 1.287, 15.12], [0.543, 8.827, 16.712], [2.512, 6.158, 14.715], [4.34, 8.276, 13.815], [3.54, 2.808, 15.014], [7.23, 3.953, 15.07], [0.669, 6.987, 16.396], [1.184, 2.423, 12.032], [6.146, 8.391, 13.566], [1.563, 2.87, 15.457], [6.49, 7.882, 19.064], [2.339, 0.582, 14.348], [9.67, 3.318, 15.957], [2.257, 9.393, 17.114], [1.165, 7.845, 19.001], [6.768, 6.484, 13.265]]}, "structure_after_r2SCAN": {"cell_angstrom": [10.5, 10.5, 30.0], "elements": "O Si Si O O Si Si O O Si O O O O O O Si Si O O O O O Si O O O O O Si O O Si Si Si O O O O O Si O Si O O Si O Si O O O O O O Si Si Si O Si O Si O O O O O Si Si Si O O O O O O O Hf O O Hf Hf O Hf O Hf O O Hf O O O Hf O O Hf O Hf O O Hf O O O O Hf O O O Hf Hf O O O Hf O Hf O Hf O O O Hf O Hf O Hf O O O Hf O O Hf O O Hf O Hf O O O Hf O O O Dy O Dy Te O Te O Te Te O O O O O Te Te O O O O O O", "tags": "01110110100100100000110011110000010110001101001101000110001101001101100012212112121121211212222111121122221221122221211121122112121112212211212211111111111111111111111", "positions_angstrom": [[3.617, 1.126, 7.442], [10.28, 1.548, 11.711], [7.094, 2.826, 15.528], [8.997, 2.449, 12.041], [2.63, 7.328, 5.615], [7.151, 5.757, 11.734], [2.602, 2.597, 11.34], [6.095, 4.151, 5.852], [4.214, 0.87, 16.184], [1.507, 3.139, 6.238], [9.418, 0.23, 6.069], [1.954, 8.291, 10.055], [2.141, 4.634, 5.999], [0.182, 6.115, 6.061], [7.93, 1.353, 10.184], [10.441, 2.784, 5.906], [6.279, 2.517, 6.043], [1.749, 6.162, 6.391], [7.219, 9.412, 6.921], [8.988, 1.961, 7.992], [-0.099, 0.246, 12.716], [8.837, 4.018, 9.925], [2.459, 2.173, 5.341], [8.832, 9.543, 7.022], [8.023, 7.766, 18.858], [4.346, 8.383, 11.135], [0.432, 5.51, 10.714], [0.354, 8.891, 14.464], [9.32, 8.074, 6.626], [2.61, 7.685, 8.711], [4.846, 8.746, 6.382], [6.202, 2.205, 7.642], [6.778, 5.261, 6.843], [1.064, 9.949, 13.48], [9.443, 6.507, 6.997], [10.444, 1.06, 10.178], [3.713, 2.069, 12.386], [1.699, 2.822, 7.833], [9.465, 6.393, 8.629], [7.808, 2.2, 5.591], [1.673, 5.31, 11.706], [5.939, 6.35, 10.804], [3.26, 8.761, 6.159], [1.281, 4.91, 13.266], [5.09, 1.649, 5.326], [9.194, 1.832, 6.367], [2.804, 1.755, 9.979], [2.752, 8.189, 11.451], [9.324, 9.931, 8.52], [8.51, 6.368, 11.078], [3.969, 6.852, 9.025], [2.619, 8.9, 7.636], [6.53, 4.688, 8.343], [2.493, 6.69, 12.023], [7.827, 2.988, 10.851], [3.077, 2.262, 8.469], [6.088, 8.315, 7.288], [6.265, 6.781, 6.798], [9.435, 5.52, 10.021], [2.694, 4.205, 11.125], [3.602, 1.123, 5.811], [6.235, 3.006, 10.204], [8.343, 5.433, 6.498], [1.749, 6.509, 7.999], [3.513, 5.728, 15.228], [8.244, 5.9, 20.539], [5.746, 3.326, 8.72], [9.132, 0.914, 9.216], [5.135, 7.469, 9.989], [5.972, 8.356, 8.921], [3.092, 10.142, 5.308], [4.138, 3.494, 8.569], [3.026, 9.378, 20.617], [-0.854, 7.658, 22.527], [-0.806, 9.409, 24.482], [0.304, 9.373, 20.837], [0.56, 9.408, 23.007], [1.145, 2.264, 17.0], [7.272, 4.198, 11.98], [5.809, 2.401, 23.025], [9.398, 7.656, 20.422], [4.398, 0.656, 22.537], [6.821, 2.485, 19.258], [8.289, 2.444, 20.649], [8.401, 4.152, 24.117], [6.542, 2.293, 17.107], [7.253, 9.405, 24.547], [9.408, 4.192, 20.38], [2.735, 7.564, 18.868], [6.92, 4.151, 22.738], [3.025, 2.356, 20.609], [5.809, 5.902, 23.025], [1.996, 9.406, 24.541], [7.255, 5.905, 24.547], [0.56, 2.407, 23.004], [0.222, 0.589, 18.944], [4.129, 7.622, 20.406], [7.037, 5.855, 17.034], [8.275, 9.403, 20.79], [5.812, 9.403, 23.021], [5.543, 9.448, 20.882], [7.9, 0.609, 18.922], [4.439, 2.401, 24.498], [4.394, 4.151, 22.539], [0.559, 5.908, 23.007], [1.675, 7.658, 22.723], [5.514, 5.943, 20.853], [6.924, 7.653, 22.734], [8.399, 7.654, 24.117], [4.084, 4.146, 20.415], [5.509, 4.176, 19.0], [4.395, 7.647, 22.538], [7.254, 2.401, 24.55], [8.401, 0.654, 24.116], [4.44, 5.9, 24.498], [1.551, 9.364, 19.128], [-0.856, 4.156, 22.525], [4.098, 0.621, 20.391], [5.437, 0.563, 18.719], [7.855, 8.167, 15.162], [-0.804, 2.407, 24.482], [1.588, 2.282, 19.086], [2.994, 5.886, 20.743], [3.142, 4.155, 24.119], [4.439, 9.404, 24.488], [1.562, 5.93, 19.306], [2.723, 0.615, 18.842], [1.678, 0.655, 22.721], [5.545, 2.306, 20.829], [3.142, 7.654, 24.119], [0.29, 5.884, 20.899], [0.04, 4.548, 18.684], [9.393, 0.658, 20.405], [1.674, 4.16, 22.723], [-0.805, 5.905, 24.483], [6.87, 9.35, 19.379], [-0.852, 0.661, 22.525], [3.144, 0.654, 24.118], [0.317, 2.508, 20.722], [2.595, 4.156, 18.913], [6.926, 0.654, 22.73], [6.734, 5.966, 19.107], [1.997, 2.406, 24.534], [1.997, 5.908, 24.538], [0.993, 4.645, 15.808], [5.747, 5.982, 15.322], [8.029, 4.11, 18.766], [9.128, 5.012, 16.984], [3.795, 1.271, 14.144], [2.152, 9.228, 12.527], [5.958, 0.482, 16.677], [6.755, 1.29, 14.961], [-0.339, 8.719, 16.299], [1.778, 6.096, 14.766], [5.237, 8.16, 14.386], [2.964, 2.836, 14.874], [6.111, 3.933, 14.957], [-0.228, 6.855, 16.184], [1.158, 2.357, 12.036], [6.898, 8.432, 13.616], [1.031, 2.756, 15.266], [5.519, 7.707, 18.917], [1.988, 0.509, 14.34], [8.615, 3.314, 15.735], [1.318, 9.153, 17.001], [0.224, 7.596, 18.931], [6.93, 6.469, 13.232]]}, "notes_on_the_results": {"known_limit": "Where our DFT code holds a lanthanide's 4f shell in the core, it uses pslibrary's PAW files with an added f projector. That projector was set by agreement with VASP, so a repeat in VASP isn't wholly independent. "}, "run_times": ["melt and quench of 2 cells with the learned potential PET-MAD, 64 runs (167 atoms): 2,079 to 9,464 s each on 4 vCPUs (AMD EPYC, Intel Xeon).", "r²SCAN relaxation in our DFT code, 127 runs (167 atoms): 166 to 764 s each on 16 vCPUs (AMD EPYC, Intel Xeon).", "HSE06 single point in our DFT code, 4 runs (167 atoms): 463 to 773 s each on 16 vCPUs (AMD EPYC)."]}